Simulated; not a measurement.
{"series": "AlN with n Sc on cation sites, in a cell of 48 formula units, as a film at -2% strain", "what_changes": "the number n", "about": "These values are gathered from the members' own records, and the series may have further members that aren't given here. A pair of members is compared in the methods that have both. The methods disagree on it if two put it in opposite orders, each by more than any stated margin, and it's otherwise too close to tell if one is within that margin. Signs are counted likewise. A percentage is null where the mean size is within the margin. Agreement between methods doesn't show that they're right.", "quantities": [{"quantity": "the wurtzite phase's gap, in eV", "methods_and_checks": ["DFT, from structures that the learned potential PET-MAD proposed. Each semilocal functional has its own relaxations, and any other method is a single point on those of r²SCAN+rVV10. A film is a bulk cell, strained from its own composition's stress-free wurtzite phase. The gap counts a defect's level. The nearest checks against measurements follow. The HSE06 gap, against AlScN, AlBN, AlYN and ZnMgO films: 12% off on 13 values (mark 10%); the changes are 39% off; 7 of 8 go the right way. This missed our marks."], "members": [{"member": "n = 0 (Al48N48)", "r²SCAN+rVV10": 5.27, "r²SCAN": 5.27, "PBEsol": 4.45, "LDA": 4.77, "HSE06": 6.02, "G₀W₀@r²SCAN": 6.83}, {"member": "n = 4 (Al44Sc4N48)", "r²SCAN+rVV10": 4.89, "r²SCAN": 4.91, "PBEsol": 4.3, "LDA": 4.31, "HSE06": 5.83}, {"member": "n = 8 (Al40Sc8N48)", "r²SCAN+rVV10": 4.48, "r²SCAN": 4.5, "PBEsol": 3.98, "LDA": 3.96, "HSE06": 5.42}, {"member": "n = 12 (Al36Sc12N48)", "r²SCAN+rVV10": 4.08, "r²SCAN": 4.11, "PBEsol": 3.65, "LDA": 3.63, "HSE06": 4.99}, {"member": "n = 16 (Al32Sc16N48)", "r²SCAN+rVV10": 3.93, "r²SCAN": 3.96, "PBEsol": 3.48, "LDA": 3.45, "HSE06": 4.85}, {"member": "n = 20 (Al28Sc20N48)", "r²SCAN+rVV10": 3.79, "r²SCAN": 3.81, "PBEsol": 3.36, "LDA": 3.32, "HSE06": 4.72}, {"member": "n = 24 (Al24Sc24N48)", "note": "The wurtzite phase isn't kept in PBEsol and LDA.", "r²SCAN+rVV10": 3.53, "r²SCAN": 3.6, "HSE06": 4.4}], "agreement": {"margin": 0.03, "all methods": {"on_each_member's_sign": {"agree": 7, "disagree": 0}, "on_each_pair's_order": {"agree": 21, "disagree": 0}}, "r²SCAN against r²SCAN+rVV10": {"on_each_member's_sign": {"agree": 7, "disagree": 0}, "on_each_pair's_order": {"agree": 21, "disagree": 0}, "mean_difference": 0.0271, "mean_absolute_difference_as_percent_of_the_mean_size": 0.6, "mean_absolute_difference_in_changes_between_members_as_percent_of_their_mean_size": 3.0}, "HSE06 against r²SCAN+rVV10": {"on_each_member's_sign": {"agree": 7, "disagree": 0}, "on_each_pair's_order": {"agree": 21, "disagree": 0}, "mean_difference": 0.894, "mean_absolute_difference_as_percent_of_the_mean_size": 20.9, "mean_absolute_difference_in_changes_between_members_as_percent_of_their_mean_size": 9.2}, "PBEsol against r²SCAN+rVV10": {"on_each_member's_sign": {"agree": 6, "disagree": 0}, "on_each_pair's_order": {"agree": 15, "disagree": 0}, "mean_difference": -0.537, "mean_absolute_difference_as_percent_of_the_mean_size": 12.2, "mean_absolute_difference_in_changes_between_members_as_percent_of_their_mean_size": 23.2}, "LDA against r²SCAN+rVV10": {"on_each_member's_sign": {"agree": 6, "disagree": 0}, "on_each_pair's_order": {"agree": 15, "disagree": 0}, "mean_difference": -0.5, "mean_absolute_difference_as_percent_of_the_mean_size": 11.3, "mean_absolute_difference_in_changes_between_members_as_percent_of_their_mean_size": 7.7}}}, {"quantity": "the barrier to uniform reversal by the layered hexagonal structure, in meV per formula unit", "methods_and_checks": ["DFT, from structures that the learned potential PET-MAD proposed. Each semilocal functional has its own relaxations, and any other method is a single point on those of r²SCAN+rVV10. A film is a bulk cell, strained from its own composition's stress-free wurtzite phase. A barrier is its top over the starting state, so it leaves out the larger climb from any lower structure on the way. Barriers have no measured values. The nearest checks against measurements follow, for r²SCAN+rVV10. The steepest slope of a uniform reversal's energy against its polarisation, in stress-free cells, against alloy films' coercive fields: 4.0 times as large on 9 values (mark 50%). This missed our marks. In clamped AlScN it's 6 times. Films switch by nuclei and moving walls. That slope's relative changes, against those of coercive fields: the changes are 39% off; 12 of 14 go the right way. This met our marks."], "members": [{"member": "n = 0 (Al48N48)", "r²SCAN+rVV10": 609.6, "r²SCAN": 611.4, "PBEsol": 567.5, "LDA": 583.8, "HSE06": 603.5, "RPA@r²SCAN": 605.1}, {"member": "n = 4 (Al44Sc4N48)", "r²SCAN+rVV10": 548.7, "r²SCAN": 551.3, "PBEsol": 504.6, "LDA": 516.7, "HSE06": 542.9}, {"member": "n = 8 (Al40Sc8N48)", "r²SCAN+rVV10": 493.4, "r²SCAN": 497.4, "PBEsol": 448.2, "LDA": 455.5, "HSE06": 487.8}, {"member": "n = 12 (Al36Sc12N48)", "r²SCAN+rVV10": 438.7, "r²SCAN": 445.5, "PBEsol": 392.8, "LDA": 394.9, "HSE06": 434.1}, {"member": "n = 16 (Al32Sc16N48)", "r²SCAN+rVV10": 378.6, "r²SCAN": 389.2, "PBEsol": 330.1, "LDA": 325.5, "HSE06": 374.9}, {"member": "n = 20 (Al28Sc20N48)", "r²SCAN+rVV10": 311.7, "r²SCAN": 331.0, "PBEsol": 254.7, "LDA": 231.1, "HSE06": 309.5}, {"member": "n = 24 (Al24Sc24N48)", "note": "The wurtzite phase isn't kept in PBEsol and LDA.", "r²SCAN+rVV10": 181.4, "r²SCAN": 213.3, "HSE06": 181.8}], "agreement": {"margin": 2.0, "all methods": {"on_each_member's_sign": {"agree": 7, "disagree": 0}, "on_each_pair's_order": {"agree": 21, "disagree": 0}}, "r²SCAN against r²SCAN+rVV10": {"on_each_member's_sign": {"agree": 7, "disagree": 0}, "on_each_pair's_order": {"agree": 21, "disagree": 0}, "mean_difference": 11.0, "mean_absolute_difference_as_percent_of_the_mean_size": 2.6, "mean_absolute_difference_in_changes_between_members_as_percent_of_their_mean_size": 7.0}, "HSE06 against r²SCAN+rVV10": {"on_each_member's_sign": {"agree": 7, "disagree": 0}, "on_each_pair's_order": {"agree": 21, "disagree": 0}, "mean_difference": -3.94, "mean_absolute_difference_as_percent_of_the_mean_size": 1.0, "mean_absolute_difference_in_changes_between_members_as_percent_of_their_mean_size": 1.5}, "PBEsol against r²SCAN+rVV10": {"on_each_member's_sign": {"agree": 6, "disagree": 0}, "on_each_pair's_order": {"agree": 15, "disagree": 0}, "mean_difference": -47.1, "mean_absolute_difference_as_percent_of_the_mean_size": 10.2, "mean_absolute_difference_in_changes_between_members_as_percent_of_their_mean_size": 4.3}, "LDA against r²SCAN+rVV10": {"on_each_member's_sign": {"agree": 6, "disagree": 0}, "on_each_pair's_order": {"agree": 15, "disagree": 0}, "mean_difference": -45.5, "mean_absolute_difference_as_percent_of_the_mean_size": 9.8, "mean_absolute_difference_in_changes_between_members_as_percent_of_their_mean_size": 16.7}}}, {"quantity": "the barrier on the lowest free path found, in meV per formula unit", "methods_and_checks": ["DFT, from structures that the learned potential PET-MAD proposed. Each semilocal functional has its own relaxations, and any other method is a single point on those of r²SCAN+rVV10. A film is a bulk cell, strained from its own composition's stress-free wurtzite phase. A barrier is its top over the starting state, so it leaves out the larger climb from any lower structure on the way. On a free path the rows of atoms needn't reverse in step, so its barrier depends on the cell's size. The main method is r²SCAN+rVV10. The other methods have only the saddle that is highest in the main one. Barriers have no measured values. The nearest checks against measurements follow, for r²SCAN+rVV10. The steepest slope of a uniform reversal's energy against its polarisation, in stress-free cells, against alloy films' coercive fields: 4.0 times as large on 9 values (mark 50%). This missed our marks. In clamped AlScN it's 6 times. Films switch by nuclei and moving walls. That slope's relative changes, against those of coercive fields: the changes are 39% off; 12 of 14 go the right way. This met our marks."], "members": [{"member": "n = 0 (Al48N48)", "r²SCAN+rVV10": 106.1, "r²SCAN": 101.7, "PBEsol": 104.1, "LDA": 108.2, "HSE06": 102.7}, {"member": "n = 4 (Al44Sc4N48)", "r²SCAN+rVV10": 87.1, "r²SCAN": 82.6, "PBEsol": 85.9, "LDA": 89.9, "HSE06": 83.1}, {"member": "n = 8 (Al40Sc8N48)", "r²SCAN+rVV10": 87.0, "r²SCAN": 81.8, "PBEsol": 85.4, "LDA": 89.9, "HSE06": 81.4}, {"member": "n = 12 (Al36Sc12N48)", "r²SCAN+rVV10": 87.3, "r²SCAN": 83.2, "PBEsol": 83.4, "LDA": 87.2, "HSE06": 82.2}, {"member": "n = 16 (Al32Sc16N48)", "r²SCAN+rVV10": 70.1, "r²SCAN": 65.4, "PBEsol": 67.8, "LDA": 71.6, "HSE06": 63.3}, {"member": "n = 20 (Al28Sc20N48)", "r²SCAN+rVV10": 68.3, "r²SCAN": 67.1, "PBEsol": 62.1, "LDA": 61.7, "HSE06": 64.5}, {"member": "n = 24 (Al24Sc24N48)", "note": "The wurtzite phase isn't kept in PBEsol and LDA.", "r²SCAN+rVV10": 58.8, "r²SCAN": 58.6, "HSE06": 55.0}], "agreement": {"margin": 2.0, "all methods": {"on_each_member's_sign": {"agree": 7, "disagree": 0}, "on_each_pair's_order": {"agree": 17, "disagree": 0, "too_close_to_tell": 4}}, "r²SCAN against r²SCAN+rVV10": {"on_each_member's_sign": {"agree": 7, "disagree": 0}, "on_each_pair's_order": {"agree": 17, "disagree": 0, "too_close_to_tell": 4}, "mean_difference": -3.47, "mean_absolute_difference_as_percent_of_the_mean_size": 4.3, "mean_absolute_difference_in_changes_between_members_as_percent_of_their_mean_size": 11.4}, "HSE06 against r²SCAN+rVV10": {"on_each_member's_sign": {"agree": 7, "disagree": 0}, "on_each_pair's_order": {"agree": 17, "disagree": 0, "too_close_to_tell": 4}, "mean_difference": -4.64, "mean_absolute_difference_as_percent_of_the_mean_size": 5.8, "mean_absolute_difference_in_changes_between_members_as_percent_of_their_mean_size": 7.7}, "PBEsol against r²SCAN+rVV10": {"on_each_member's_sign": {"agree": 6, "disagree": 0}, "on_each_pair's_order": {"agree": 11, "disagree": 0, "too_close_to_tell": 4}, "mean_difference": -2.87, "mean_absolute_difference_as_percent_of_the_mean_size": 3.4, "mean_absolute_difference_in_changes_between_members_as_percent_of_their_mean_size": 13.4}, "LDA against r²SCAN+rVV10": {"on_each_member's_sign": {"agree": 6, "disagree": 0}, "on_each_pair's_order": {"agree": 11, "disagree": 0, "too_close_to_tell": 4}, "mean_difference": 0.433, "mean_absolute_difference_as_percent_of_the_mean_size": 3.2, "mean_absolute_difference_in_changes_between_members_as_percent_of_their_mean_size": 23.6}}}, {"quantity": "the polarisation that reverses by the layered hexagonal structure, in μC/cm²", "methods_and_checks": ["DFT, from structures that the learned potential PET-MAD proposed. Each semilocal functional has its own relaxations, and any other method is a single point on those of r²SCAN+rVV10. A film is a bulk cell, strained from its own composition's stress-free wurtzite phase. The nearest checks against measurements follow, for r²SCAN+rVV10. The polarisation, against the remanent one of AlScN, AlBN, AlYN, AlGdN, GaScN and ZnMgO films: 7% off on 15 values (mark 10%); the changes are 37% off; 6 of 6 go the right way. This met our marks."], "members": [{"member": "n = 0 (Al48N48)", "r²SCAN+rVV10": 144.7, "r²SCAN": 144.4, "PBEsol": 143.8, "LDA": 146.3}, {"member": "n = 4 (Al44Sc4N48)", "r²SCAN+rVV10": 139.7, "r²SCAN": 139.3, "PBEsol": 138.8, "LDA": 141.1}, {"member": "n = 8 (Al40Sc8N48)", "r²SCAN+rVV10": 134.5, "r²SCAN": 134.2, "PBEsol": 133.7, "LDA": 135.7}, {"member": "n = 12 (Al36Sc12N48)", "r²SCAN+rVV10": 128.8, "r²SCAN": 128.7, "PBEsol": 127.9, "LDA": 129.6}, {"member": "n = 16 (Al32Sc16N48)", "r²SCAN+rVV10": 123.3, "r²SCAN": 123.6, "PBEsol": 122.1, "LDA": 123.2}, {"member": "n = 20 (Al28Sc20N48)", "r²SCAN+rVV10": 117.1, "r²SCAN": 118.2, "PBEsol": 114.7, "LDA": 113.8}, {"member": "n = 24 (Al24Sc24N48)", "note": "The wurtzite phase isn't kept in PBEsol and LDA.", "r²SCAN+rVV10": 101.8, "r²SCAN": 105.4}], "agreement": {"margin": 0.3, "all methods": {"on_each_member's_sign": {"agree": 7, "disagree": 0}, "on_each_pair's_order": {"agree": 21, "disagree": 0}}, "r²SCAN against r²SCAN+rVV10": {"on_each_member's_sign": {"agree": 7, "disagree": 0}, "on_each_pair's_order": {"agree": 21, "disagree": 0}, "mean_difference": 0.557, "mean_absolute_difference_as_percent_of_the_mean_size": 0.7, "mean_absolute_difference_in_changes_between_members_as_percent_of_their_mean_size": 8.3}, "PBEsol against r²SCAN+rVV10": {"on_each_member's_sign": {"agree": 6, "disagree": 0}, "on_each_pair's_order": {"agree": 15, "disagree": 0}, "mean_difference": -1.18, "mean_absolute_difference_as_percent_of_the_mean_size": 0.9, "mean_absolute_difference_in_changes_between_members_as_percent_of_their_mean_size": 4.6}, "LDA against r²SCAN+rVV10": {"on_each_member's_sign": {"agree": 6, "disagree": 0}, "on_each_pair's_order": {"agree": 15, "disagree": 0}, "mean_difference": 0.267, "mean_absolute_difference_as_percent_of_the_mean_size": 1.1, "mean_absolute_difference_in_changes_between_members_as_percent_of_their_mean_size": 15.2}}}]}